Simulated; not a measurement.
{"formula": "C14H12N2O5S", "space_group": "P2_1", "property": "electric field gradients and quadrupole couplings", "method": {"name": "r²SCAN+rVV10", "program": "dft", "known_error": "In our tests on 74 crystals, 83 quadrupole couplings of various elements lay typically 10% from the measured ones, and within 25% four times in five, though small ones can be far off."}, "notes": ["The gradients are for atoms at rest. Vzz is the tensor's principal value of largest size. A coupling is the size of eQVzz/h, for the isotope's tabulated quadrupole moment Q (Stone, IAEA, INDC(NDS)-0833, 2021). A site's number counts its element's sites in the structure's order.", "Our tests had no ²H, and no ¹⁴N in a molecule. Where water or a CH₃, NH₃ or NH₄ group turns, a measured coupling is an average, and can be far smaller.", "The remaining notes are on the crystal's structure and ground state.", "In a crystal of molecules, the gap in r²SCAN+rVV10 was typically 35 to 45% narrower than by G₀W₀ in our tests."], "values": {"sites": {"C1": {"Vzz_1e21_V_per_m2": 3.38, "asymmetry": 0.77}, "C2": {"Vzz_1e21_V_per_m2": 3.54, "asymmetry": 0.19}, "C3": {"Vzz_1e21_V_per_m2": 2.54, "asymmetry": 0.6}, "C4": {"Vzz_1e21_V_per_m2": 3.46, "asymmetry": 0.27}, "C5": {"Vzz_1e21_V_per_m2": 3.01, "asymmetry": 0.05}, "C6": {"Vzz_1e21_V_per_m2": -2.05, "asymmetry": 0.61}, "C7": {"Vzz_1e21_V_per_m2": 1.0, "asymmetry": 0.78}, "C8": {"Vzz_1e21_V_per_m2": 3.55, "asymmetry": 0.31}, "C9": {"Vzz_1e21_V_per_m2": -3.23, "asymmetry": 0.48}, "C10": {"Vzz_1e21_V_per_m2": 3.05, "asymmetry": 0.21}, "C11": {"Vzz_1e21_V_per_m2": 3.04, "asymmetry": 0.27}, "C12": {"Vzz_1e21_V_per_m2": 3.1, "asymmetry": 0.12}, "C13": {"Vzz_1e21_V_per_m2": 2.57, "asymmetry": 0.23}, "C14": {"Vzz_1e21_V_per_m2": 3.53, "asymmetry": 0.14}, "H1": {"Vzz_1e21_V_per_m2": 3.16, "asymmetry": 0.21, "isotope": "2H", "quadrupole_coupling_size_MHz": 0.218, "highest_NQR_line_MHz": 0.175}, "H2": {"Vzz_1e21_V_per_m2": 2.83, "asymmetry": 0.03, "isotope": "2H", "quadrupole_coupling_size_MHz": 0.195, "highest_NQR_line_MHz": 0.148}, "H3": {"Vzz_1e21_V_per_m2": 2.82, "asymmetry": 0.05, "isotope": "2H", "quadrupole_coupling_size_MHz": 0.195, "highest_NQR_line_MHz": 0.149}, "H4": {"Vzz_1e21_V_per_m2": 2.86, "asymmetry": 0.03, "isotope": "2H", "quadrupole_coupling_size_MHz": 0.198, "highest_NQR_line_MHz": 0.15}, "H5": {"Vzz_1e21_V_per_m2": 2.81, "asymmetry": 0.09, "isotope": "2H", "quadrupole_coupling_size_MHz": 0.194, "highest_NQR_line_MHz": 0.15}, "H6": {"Vzz_1e21_V_per_m2": 2.86, "asymmetry": 0.05, "isotope": "2H", "quadrupole_coupling_size_MHz": 0.197, "highest_NQR_line_MHz": 0.151}, "H7": {"Vzz_1e21_V_per_m2": 2.83, "asymmetry": 0.03, "isotope": "2H", "quadrupole_coupling_size_MHz": 0.195, "highest_NQR_line_MHz": 0.148}, "H8": {"Vzz_1e21_V_per_m2": 2.8, "asymmetry": 0.04, "isotope": "2H", "quadrupole_coupling_size_MHz": 0.194, "highest_NQR_line_MHz": 0.147}, "H9": {"Vzz_1e21_V_per_m2": 2.89, "asymmetry": 0.05, "isotope": "2H", "quadrupole_coupling_size_MHz": 0.199, "highest_NQR_line_MHz": 0.152}, "H10": {"Vzz_1e21_V_per_m2": 2.82, "asymmetry": 0.04, "isotope": "2H", "quadrupole_coupling_size_MHz": 0.195, "highest_NQR_line_MHz": 0.148}, "H11": {"Vzz_1e21_V_per_m2": 2.85, "asymmetry": 0.08, "isotope": "2H", "quadrupole_coupling_size_MHz": 0.197, "highest_NQR_line_MHz": 0.151}, "H12": {"Vzz_1e21_V_per_m2": 2.87, "asymmetry": 0.05, "isotope": "2H", "quadrupole_coupling_size_MHz": 0.198, "highest_NQR_line_MHz": 0.151}, "O1": {"Vzz_1e21_V_per_m2": -16.3, "asymmetry": 0.04, "isotope": "17O", "quadrupole_coupling_size_MHz": 10.1, "highest_NQR_line_MHz": 3.02}, "O2": {"Vzz_1e21_V_per_m2": 11.5, "asymmetry": 0.13, "isotope": "17O", "quadrupole_coupling_size_MHz": 7.1, "highest_NQR_line_MHz": 2.12}, "O3": {"Vzz_1e21_V_per_m2": 12.3, "asymmetry": 0.09, "isotope": "17O", "quadrupole_coupling_size_MHz": 7.63, "highest_NQR_line_MHz": 2.28}, "O4": {"Vzz_1e21_V_per_m2": -22.3, "asymmetry": 0.63, "isotope": "17O", "quadrupole_coupling_size_MHz": 13.8, "highest_NQR_line_MHz": 3.88}, "O5": {"Vzz_1e21_V_per_m2": -22.1, "asymmetry": 0.66, "isotope": "17O", "quadrupole_coupling_size_MHz": 13.7, "highest_NQR_line_MHz": 3.83}, "N1": {"Vzz_1e21_V_per_m2": -8.24, "asymmetry": 0.42, "Vzz_axis": "at 80° to the line to its nearest atom, an H", "isotope": "14N", "quadrupole_coupling_size_MHz": 4.07, "highest_NQR_line_MHz": 3.49}, "N2": {"Vzz_1e21_V_per_m2": -2.39, "asymmetry": 0.05, "Vzz_axis": "at 61° to its shortest bond (to O)", "isotope": "14N", "quadrupole_coupling_size_MHz": 1.18, "highest_NQR_line_MHz": 0.898}, "S": {"Vzz_1e21_V_per_m2": 5.92, "asymmetry": 0.27, "isotope": "33S", "quadrupole_coupling_size_MHz": 9.94, "highest_NQR_line_MHz": 5.03}}}, "structure": {"cell": {"a": 10.515, "b": 5.077, "c": 12.501, "beta": 102.55}, "sites": [["C", "2a", 0.0343, -0.048, 0.2851], ["C", "2a", 0.1268, 0.236, 0.4413], ["C", "2a", 0.1261, 0.1668, 0.333], ["C", "2a", 0.2059, 0.4376, 0.4921], ["C", "2a", 0.207, 0.2992, 0.2757], ["C", "2a", 0.2484, 0.3309, 0.8669], ["C", "2a", 0.2769, 0.6661, 0.0252], ["C", "2a", 0.2926, 0.2162, 0.7802], ["C", "2a", 0.285, 0.5662, 0.4334], ["C", "2a", 0.2873, 0.5, 0.326], ["C", "2a", 0.313, 0.5451, 0.9265], ["C", "2a", 0.4014, 0.3176, 0.7491], ["C", "2a", 0.4217, 0.643, 0.8922], ["C", "2a", 0.4645, 0.5344, 0.8042], ["H", "2a", 0.0383, 0.0516, 0.1223], ["H", "2a", 0.0633, 0.134, 0.485], ["H", "2a", 0.1725, 0.6867, 1.0176], ["H", "2a", 0.2052, 0.4957, 0.5751], ["H", "2a", 0.2071, 0.2487, 0.1915], ["H", "2a", 0.24, 0.0517, 0.7366], ["H", "2a", 0.3136, 0.5438, 0.0974], ["H", "2a", 0.3225, 0.8592, 0.0407], ["H", "2a", 0.351, 0.606, 0.2838], ["H", "2a", 0.4334, 0.232, 0.6802], ["H", "2a", 0.4725, 0.8101, 0.9359], ["H", "2a", 0.4531, 0.1198, 0.2225], ["O", "2a", 0.0207, 0.3176, 0.6582], ["O", "2a", 0.0782, -0.0487, 0.84], ["O", "2a", 0.097, 0.2331, 0.0048], ["O", "2a", 0.3673, 0.8325, 0.5818], ["O", "2a", 0.4294, 0.9079, 0.4306], ["N", "2a", 0.0144, 0.911, 0.1729], ["N", "2a", 0.3667, 0.7839, 0.4859], ["S", "2a", 0.1013, 0.2042, 0.8909]], "relaxed_in": "r²SCAN+rVV10", "starting_structure": "a measured one from the Crystallography Open Database"}, "ground_state": {"method": "r²SCAN+rVV10", "program": "dft", "energy_above_hull_meV_per_atom": 328, "magnetic_order": "none"}, "notes_on_the_results": {"notes": ["By Löwdin's projections, N1's p orbital along the axis of Vzz holds 1.67 electrons, and the two across it 1.27 each on average; N2's p orbital along the axis of Vzz holds 1.13 electrons, and the two across it 1.05 each on average. These counts move charge from anions to cations, so they compare only between sites with like neighbours, and to about 0.03 electron. In our tests such counts followed large changes of a gradient, but not always those of about 10%.", "The remaining notes are on the crystal's structure and ground state.", "Its volume ends 8% smaller than in the measured structure from which it began. The calculation leaves out thermal and zero-point expansion."]}, "run_times": {"this_property": ["r²SCAN+rVV10 single point with electric field gradients (68 atoms, 60 k-points): 48 s on 16 vCPUs (Intel Xeon).", "r²SCAN+rVV10 single point (68 atoms, 60 k-points): 43 s on 16 vCPUs (AMD EPYC).", "Together these used 24 vCPU-minutes."]}}